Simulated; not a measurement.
{"formula": "La2OS2", "space_group": "Pnma", "property": "refractive index and optical absorption", "method": {"name": "r²SCAN by independent particles, moved to HSE06's gap, without excitons, local fields, phonons or spin–orbit coupling", "program": "dft", "known_error": "In our tests on 54 crystals with direct gaps over 1.2 eV, it missed the refractive index measured below the gap by 3% on average, while Abbe numbers were about a quarter too high, and absorption near the edge was often only half the measured."}, "notes": ["r²SCAN misplaces the f levels of La, so the transitions from or to them are unreliable.", "The onsets share the error of HSE06's gap. In our tests on 150 semiconductors to which it gave 1 to 4 eV, HSE06 missed the measured gap by 0.3 eV on average, and was up to about 1 eV too narrow in ionic ones.", "The remaining notes are on the crystal's structure and ground state.", "The gap in r²SCAN is typically 20 to 30% too narrow, by our tests."], "caution": "The crystal's structure or ground state is in some doubt; see the notes after the results.", "values": {"refractive_index_at_long_wavelengths": 2.33, "electronic_permittivity": 5.44, "refractive_index_at_589_nm": 2.44, "refractive_index_at_589_nm_by_polarisation": {"along a": 2.37, "along b": 2.48, "along c": 2.49}, "birefringence_at_long_wavelengths": 0.095, "birefringence_at_589_nm": 0.118, "abbe_number": 16, "onset_of_direct_absorption_at_1_per_μm_eV": 3.53, "onset_above_band_gap_eV": 0.45, "onset_of_direct_absorption_at_10_per_μm_eV": 3.86, "direct_absorption_at_589_nm_per_μm": 0, "efficiency_of_an_ideal_solar_cell_0.5_μm_thick_by_direct_absorption_percent": 1.5}, "structure": {"cell": {"a": 15.997, "b": 4.084, "c": 7.143}, "sites": [["La", "4c", 0.039, 0.25, 0.2082], ["La", "4c", 0.1727, 0.25, 0.7582], ["O", "4c", 0.0329, 0.25, 0.8665], ["S", "4c", 0.3261, 0.25, 0.5415], ["S", "4c", 0.3936, 0.25, 0.0137]], "relaxed_in": "r²SCAN", "starting_structure": "a calculated one from the Materials Project"}, "ground_state": {"method": "r²SCAN", "program": "dft", "energy_above_hull_meV_per_atom": 8, "magnetic_order": "none"}, "notes_on_the_results": {"notes": ["Every transition is moved up by 0.54 eV, which makes the least direct gap 3.08 eV, as in HSE06. That is also its band gap.", "The transition across r²SCAN's least direct gap, at Γ, is forbidden or nearly so: its Kane energy 2|p|²/m is under 0.01 eV. The first transition at that point whose mean Kane energy is 1 eV or more lies 0.75 eV higher.", "Direct absorption that is under 1 per μm, but can still matter in a thick piece, begins at the least direct gap of 3.08 eV.", "Some polarisation reaches 1 per μm at 3.34 eV, and at 3.64 eV all of them do, a spread of 0.31 eV. By axis, it is first reached at 3.64 eV along a, 3.64 eV along b and 3.34 eV along c.", "Up to 10 eV, the mean ε₂, smoothed by 0.1 eV, has peaks of 7.8 at 5.3 eV and 7.5 at 7.8 eV.", "Sunlight (AM1.5G) offers 1.5 mA/cm² above the band gap of 3.08 eV, of which a film 500 nm thick on a mirror, with no reflection at its front, absorbs 0.6. With only the radiative loss of a perfect absorber with that gap, a film's efficiency would be 1.5%.", "The remaining notes are on the crystal's structure and ground state.", "The crystal lies 8 meV per atom above another structure of this formula, one from the Materials Project in space group P2_1/c."]}, "run_times": {"this_property": ["HSE06 single point with band energies (20 atoms, 24 k-points, bands at 3 k-points): 34 s on 32 vCPUs (AMD EPYC).", "r²SCAN single point with independent-particle optics (20 atoms, 40 k-points, 263 bands, k·p interpolation between the k-points): 3.1 min on 4 vCPUs (AMD EPYC).", "r²SCAN single point with independent-particle optics (20 atoms, 40 k-points, 1 k-point for the optics, 135 empty bands): 48 s on 4 vCPUs (AMD EPYC).", "Together these used 34 vCPU-minutes."]}}